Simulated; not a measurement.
{"material": "amorphous W₆₅Al₁₉Ni₁₆", "family": "amorphous metals", "design": {"base": "W", "second": "Al", "second_percent": 19, "third": "Ni", "third_percent": 16, "fourth": null, "fourth_percent": 0}, "nominal_atomic_percent": {"Al": 19.0, "Ni": 16.0, "W": 65.0}, "method": "One cell of this glass, which learned potentials quenched from the melt and DFT then relaxed. One cell's values scatter about the glass's. So fast a quench leaves more disorder than a real glass has, and the composition may really crystallise or unmix. VASP then calculated the cells in r²SCAN at one k-point, without spin. A cell counts as relaxed if no force is over 0.15 eV/Å. A learned potential proposes how the ions follow a strain, and directions in which it slides are pinned. That can leave one cell's modulus a fifth too high. The moduli are Voigt's averages, an upper bound. Neighbours are counted within the mean of their solid-angle shells, and their means are over the atoms. The mean bond length is over all those pairs. The check against measurements used each kind of bond's median instead, and not this mean. The formation energy is from the elements' crystals and molecules, whose runs had their own cutoff and k-meshes, with no correction.", "check_against_measurements": {"summary": "Against measurements on amorphous metals, this method's mean error, and its root-mean-square error in a change, were: density 3% high and 9% (31 cases); Young's modulus 9% low and 17% (58 cases, and 2 with no value). Over amorphous materials of all sorts, they were 1% high and 2% for 50 bond lengths, and 1% high and 13% for 53 coordination numbers. No formation energy or thermal conductivity was compared. Magnetisations were compared almost only for alloys rich in Fe, Co and Ni. The spins start parallel, so a dilute alloy can keep a moment here and really be no ferromagnet, as Co₄₅Y₅₅ did, with 0.12 T.", "properties": {"density": {"bar": "missed, with an error in a change of 9%, against a bar of 5.5% and 80% for predicting no change", "least_change_taken_as_resolved": "10%"}, "Young's modulus": {"bar": "missed, with an error in a change of 17% (20% among films), against a bar of 11% and 81% for predicting no change", "least_change_taken_as_resolved": "22%"}}}, "atoms_in_the_cell": {"Al": 20, "Ni": 16, "W": 67}, "density_g_per_cm3": 14.763, "youngs_modulus_gpa": null, "mean_coordination": 12.66, "mean_bond_length_angstrom": 2.818, "formation_energy_ev_per_atom": 0.165, "bulk_modulus_gpa": null, "shear_modulus_gpa": null, "failures": [], "structure_from_the_learned_potential": {"cubic_cell_side_angstrom": 11.58, "positions_angstrom": {"Al": [[6.282, 9.985, 7.521], [3.008, 6.797, 2.395], [6.491, 2.755, 2.457], [10.354, 0.924, 1.101], [4.427, 3.051, 10.077], [1.064, 10.734, 0.533], [3.703, 9.501, 8.183], [11.162, 0.295, 5.547], [3.132, 7.337, 6.676], [0.006, 2.978, 6.534], [3.471, 11.153, 4.414], [6.985, 4.216, 10.954], [1.438, 1.857, 1.552], [9.202, 2.491, 2.893], [11.186, 9.405, 4.139], [1.214, 5.932, 9.949], [1.228, 10.18, 9.26], [2.039, 1.224, 6.094], [9.589, 1.761, 10.06], [3.54, 9.852, 10.732]], "Ni": [[2.475, 6.092, 4.715], [4.413, 9.271, 5.792], [8.623, 3.968, 8.995], [9.6, 3.415, 5.083], [5.478, 6.174, 10.397], [9.966, 0.189, 3.523], [8.354, 2.371, 0.582], [0.526, 6.955, 3.424], [2.388, 8.043, 0.325], [7.878, 1.683, 4.74], [3.296, 5.669, 0.176], [9.095, 5.65, 4.172], [6.044, 4.572, 8.568], [0.745, 8.792, 1.958], [2.796, 2.052, 3.625], [1.449, 7.961, 8.427]], "W": [[1.685, 4.362, 2.644], [1.935, 3.049, 8.434], [5.403, 9.439, 3.128], [8.779, 10.656, 6.11], [0.493, 7.656, 6.02], [6.875, 4.484, 4.178], [5.574, 5.406, 1.633], [1.111, 5.403, 7.306], [3.899, 3.063, 1.225], [0.676, 1.346, 10.552], [1.107, 11.388, 3.287], [4.971, 6.971, 4.349], [9.997, 5.749, 11.035], [7.011, 2.101, 9.302], [3.58, 5.19, 8.54], [3.278, 0.743, 11.488], [9.28, 2.003, 7.254], [2.49, 3.741, 5.662], [11.058, 3.817, 9.12], [5.994, 1.682, 0.178], [7.265, 6.152, 6.123], [5.496, 10.698, 0.546], [7.281, 7.114, 3.04], [3.537, 7.462, 9.793], [1.713, 10.165, 6.401], [7.548, 9.166, 1.2], [0.692, 6.267, 0.939], [9.857, 7.418, 1.927], [4.367, 0.032, 6.82], [10.679, 4.802, 2.547], [2.804, 0.589, 8.825], [7.243, 3.55, 6.654], [10.639, 6.873, 8.614], [6.849, 8.613, 5.414], [8.293, 8.373, 7.758], [0.251, 2.429, 3.859], [4.994, 7.96, 0.829], [0.005, 8.304, 10.881], [7.494, 6.758, 0.191], [10.574, 10.843, 10.446], [6.302, 8.934, 10.049], [3.144, 9.925, 1.9], [4.2, 4.328, 3.572], [6.84, 0.951, 6.995], [8.505, 9.607, 3.651], [2.341, 8.705, 4.231], [7.808, 6.27, 9.158], [4.5, 2.565, 7.447], [9.043, 8.614, 10.483], [7.542, 0.16, 2.337], [8.004, 11.382, 11.235], [6.247, 11.204, 4.814], [10.739, 9.439, 7.707], [1.923, 3.633, 11.122], [9.557, 7.697, 5.347], [5.53, 7.265, 7.876], [4.795, 5.013, 6.157], [8.477, 11.088, 8.702], [10.111, 9.973, 1.467], [11.466, 0.711, 8.123], [8.291, 4.762, 1.715], [10.968, 3.429, 0.413], [5.141, 2.156, 4.916], [9.743, 5.186, 6.873], [5.414, 0.055, 9.464], [4.735, 0.758, 2.501], [0.062, 5.1, 4.952]]}}, "structure_relaxed_by_dft": {"cubic_cell_side_angstrom": 11.577, "positions_angstrom": {"Al": [[6.252, 9.942, 7.539], [3.068, 6.759, 2.401], [6.475, 2.758, 2.452], [10.288, 0.964, 1.017], [4.431, 3.109, 10.137], [1.045, 10.748, 0.516], [3.708, 9.468, 8.171], [11.142, 0.158, 5.564], [3.155, 7.313, 6.658], [11.558, 3.033, 6.603], [3.449, 11.132, 4.401], [7.065, 4.193, 10.962], [1.324, 1.94, 1.592], [9.19, 2.446, 2.923], [11.216, 9.376, 4.031], [1.266, 5.971, 9.96], [1.23, 10.191, 9.266], [1.986, 1.224, 6.048], [9.57, 1.761, 9.978], [3.499, 9.839, 10.699]], "Ni": [[2.449, 6.099, 4.699], [4.367, 9.263, 5.762], [8.599, 3.882, 8.947], [9.549, 3.478, 5.08], [5.499, 6.07, 10.425], [9.986, 0.182, 3.463], [8.33, 2.379, 0.578], [0.434, 6.94, 3.417], [2.449, 7.999, 0.337], [7.822, 1.684, 4.717], [3.296, 5.646, 0.173], [9.132, 5.71, 4.113], [6.066, 4.504, 8.61], [0.795, 8.811, 1.934], [2.791, 2.028, 3.651], [1.512, 8.012, 8.458]], "W": [[1.71, 4.362, 2.777], [1.958, 3.061, 8.467], [5.367, 9.379, 3.096], [8.715, 10.656, 6.113], [0.526, 7.699, 6.023], [6.894, 4.471, 4.177], [5.604, 5.377, 1.637], [1.116, 5.435, 7.337], [3.849, 3.027, 1.271], [0.661, 1.361, 10.581], [1.112, 11.436, 3.285], [4.986, 6.976, 4.372], [10.059, 5.905, 11.142], [6.98, 2.067, 9.314], [3.61, 5.162, 8.49], [3.229, 0.721, 11.545], [9.27, 1.942, 7.143], [2.448, 3.753, 5.698], [11.045, 3.869, 9.136], [5.95, 1.658, 0.19], [7.316, 6.176, 6.042], [5.49, 10.685, 0.512], [7.299, 7.112, 3.036], [3.609, 7.43, 9.781], [1.709, 10.177, 6.433], [7.565, 9.161, 1.223], [0.715, 6.269, 0.975], [9.859, 7.429, 1.904], [4.348, 0.024, 6.791], [10.734, 4.665, 2.542], [2.824, 0.568, 8.8], [7.24, 3.535, 6.683], [10.704, 6.949, 8.612], [6.825, 8.637, 5.4], [8.31, 8.348, 7.731], [0.238, 2.443, 4.007], [5.016, 7.94, 0.793], [0.023, 8.33, 10.902], [7.524, 6.732, 0.177], [10.584, 10.879, 10.395], [6.343, 8.889, 10.068], [3.143, 9.96, 1.865], [4.19, 4.319, 3.581], [6.812, 0.931, 7.007], [8.52, 9.637, 3.655], [2.326, 8.68, 4.216], [7.89, 6.229, 9.113], [4.473, 2.539, 7.528], [9.051, 8.618, 10.477], [7.523, 0.152, 2.309], [7.977, 11.395, 11.219], [6.221, 11.184, 4.796], [10.75, 9.469, 7.708], [1.908, 3.647, 11.158], [9.564, 7.776, 5.348], [5.561, 7.184, 7.889], [4.843, 4.958, 6.119], [8.43, 11.025, 8.716], [10.116, 10.005, 1.41], [11.517, 0.779, 8.123], [8.322, 4.756, 1.747], [10.871, 3.525, 0.223], [5.11, 2.142, 4.929], [9.69, 5.298, 6.92], [5.365, 0.034, 9.466], [4.761, 0.738, 2.513], [0.02, 5.128, 4.984]]}}, "notes_on_the_results": {"why_null": "Values of youngs_modulus_gpa, bulk_modulus_gpa and shear_modulus_gpa that aren't known to be sound are left out."}, "run_times": ["melt and quench on the learned potential PET-MAD-S 1.6, 6 runs (97 to 103 atoms): 3,681 to 5,333 s each on 4 vCPUs (Intel Xeon).", "r²SCAN relaxation in VASP, 6 runs (97 to 103 atoms): 1,267 to 2,462 s each on 16 vCPUs (AMD EPYC, Intel Xeon).", "r²SCAN elastic constants in VASP, 6 runs (97 to 103 atoms): 1,863 to 4,228 s each on 16 vCPUs (AMD EPYC, Intel Xeon)."]}